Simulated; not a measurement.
{"formula": "MnAsO4", "space_group": "Cmmm", "property": "Bader charges", "method": {"name": "r²SCAN+U (U = 1.7 eV on Mn), with Bader's analysis of the density", "program": "our DFT code", "known_error": "In our tests on over 100 crystals, our DFT code's and VASP's mean charges of an element differed by 0.01 e in the median, and by about 0.3 e at most, in perchlorates, where our DFT code's match a calculation with all the electrons."}, "notes": ["A Bader charge is not an oxidation state: in a salt it's usually smaller, and in an alloy it also counts how the atoms share the space.", "Our own script averages the atoms' charges, and gives any maximum of the density on a bond between two like atoms of a non-metal or metalloid to those atoms.", "The remaining notes are on the crystal's structure and ground state.", "In our tests on oxides, the gap in r²SCAN with a U missed measured ones by 0.5 eV on average, and was about as often too wide as too narrow.", "r²SCAN+U can choose the wrong magnetic order, or give one to a crystal that really has none."], "structure": {"cell": {"a": 6.214, "b": 6.95, "c": 2.809}, "sites": [["Mn", "2a", 0, 0, 0], ["As", "2c", 0.5, 0, 0.5], ["O", "4h", 0.204, 0, 0.5], ["O", "4i", 0, 0.327, 0]], "relaxed_in": "r²SCAN+U (U = 1.7 eV on Mn)", "starting_structure": "a calculated one from the Open Quantum Materials Database"}, "values": {"mean_charges_e": {"Mn": 1.89, "As": 2.88, "O": -1.19}, "mean_basin_volumes_Å3": {"Mn": 7.8, "As": 6.0, "O": 11.7}}, "ground_state": {"method": "r²SCAN+U", "program": "our DFT code", "energy_above_hull_meV_per_atom": 23, "magnetic_order": "antiferromagnetic"}, "notes_on_the_results": {"notes": ["The remaining notes are on the crystal's structure and ground state.", "The crystal lies 23 meV per atom above another structure of this formula, a measured one (COD 4344916) in space group P2_1/c."]}, "run_times": {"this_property": ["Our DFT code, r²SCAN+U single point with Bader charges (12 atoms, 320 k-points, spin-polarised): 17 s on 16 vCPUs (AMD EPYC)."]}}